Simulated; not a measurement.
{"series": "Exchange of OMe in SiPh(OMe)3 with a co-reactant, in the gas", "what_changes": "the co-reactant", "about": "These values are gathered from the members' own records, and the series may have further members that aren't given here. A pair of members is compared in the methods that have both. The methods disagree on it if two put it in opposite orders, each by more than any stated margin, and it's otherwise too close to tell if one is within that margin. Signs are counted likewise. A percentage is null where the mean size is within the margin. Agreement between methods doesn't show that they're right.", "quantities": [{"quantity": "the reaction's enthalpy at 298 K, in kJ/mol", "methods_and_checks": ["Single points, in Gaussian bases, on PBE0-D3(BJ) structures, with shared vibrational and spin–orbit terms. CCSD(T) is in a triple-zeta basis, with MP2's correction to quadruple zeta. A member may never have been made. The check that follows covers only the members that are marked as within it. On 30 measured exchange enthalpies (nearly all the mean, per ligand, of replacing all of a centre's halides, methyls or hydrides with HF or water), ωB97M-V is off by a mean of 5 kJ/mol (11%), and passes the marks that were set beforehand."], "members": [{"member": "HF, which leaves F on the centre and gives H–OMe", "ωB97M-V": -38.0, "PBE0-D3(BJ)": -36.8, "r²SCAN-D4": -40.8, "ωB97M(2)": -36.9, "CCSD(T)": -36.0}, {"member": "NH3, which leaves NH2 on the centre and gives H–OMe", "ωB97M-V": 46.2, "PBE0-D3(BJ)": 43.0, "r²SCAN-D4": 48.3, "ωB97M(2)": 47.0, "CCSD(T)": 49.1}, {"member": "H2O, which leaves OH on the centre and gives H–OMe", "ωB97M-V": 3.8, "PBE0-D3(BJ)": 2.7, "r²SCAN-D4": 2.6, "ωB97M(2)": 4.2, "CCSD(T)": 5.1}], "agreement": {"margin": 4.0, "all methods": {"on_each_member's_sign": {"agree": 2, "disagree": 0, "too_close_to_tell": 1}, "on_each_pair's_order": {"agree": 3, "disagree": 0}}, "PBE0-D3(BJ) against ωB97M-V": {"on_each_member's_sign": {"agree": 2, "disagree": 0, "too_close_to_tell": 1}, "on_each_pair's_order": {"agree": 3, "disagree": 0}, "mean_difference": -1.03, "mean_absolute_difference_as_percent_of_the_mean_size": 6.3, "mean_absolute_difference_in_changes_between_members_as_percent_of_their_mean_size": 5.2}, "r²SCAN-D4 against ωB97M-V": {"on_each_member's_sign": {"agree": 2, "disagree": 0, "too_close_to_tell": 1}, "on_each_pair's_order": {"agree": 3, "disagree": 0}, "mean_difference": -0.633, "mean_absolute_difference_as_percent_of_the_mean_size": 6.9, "mean_absolute_difference_in_changes_between_members_as_percent_of_their_mean_size": 5.8}, "ωB97M(2) against ωB97M-V": {"on_each_member's_sign": {"agree": 2, "disagree": 0, "too_close_to_tell": 1}, "on_each_pair's_order": {"agree": 3, "disagree": 0}, "mean_difference": 0.767, "mean_absolute_difference_as_percent_of_the_mean_size": 2.6, "mean_absolute_difference_in_changes_between_members_as_percent_of_their_mean_size": 0.8}, "CCSD(T) against ωB97M-V": {"on_each_member's_sign": {"agree": 2, "disagree": 0, "too_close_to_tell": 1}, "on_each_pair's_order": {"agree": 3, "disagree": 0}, "mean_difference": 2.07, "mean_absolute_difference_as_percent_of_the_mean_size": 7.0, "mean_absolute_difference_in_changes_between_members_as_percent_of_their_mean_size": 1.9}}}, {"quantity": "the saddle point's enthalpy over the separate reactants at 298 K, in kJ/mol", "methods_and_checks": ["Single points, in Gaussian bases, on PBE0-D3(BJ) structures, with shared vibrational and spin–orbit terms. CCSD(T) is in a triple-zeta basis, with MP2's correction to quadruple zeta. A member may never have been made. The check that follows covers only the members that are marked as within it. A check on 9 measured activation energies (of β-hydride elimination from alkyls of B, Al and Ga, and of the decay of SiH4, Si2H6 and GeH4) missed its marks, as only 5 gave a saddle in PBE0. With ωB97M-V added for such saddles, 9 of the same cases give one, and ωB97M-V is off by a mean of 10 kJ/mol (6.3%), and most on Si2H6, whose saddle lies under its products. Its changes between like molecules are 83% off, and too few are clear for a verdict. Any complex of the two reactants isn't calculated here. Where a Lewis acid meets a base such as NH3 or H2O, the barrier from their complex can be higher by 100 kJ/mol or more."], "members": [{"member": "HF, which leaves F on the centre and gives H–OMe", "ωB97M-V": 45.3, "PBE0-D3(BJ)": 46.7, "r²SCAN-D4": 37.5, "ωB97M(2)": 50.4, "CCSD(T)": 55.2}, {"member": "NH3, which leaves NH2 on the centre and gives H–OMe", "ωB97M-V": 118.8, "PBE0-D3(BJ)": 108.5, "r²SCAN-D4": 108.7, "ωB97M(2)": 122.4, "CCSD(T)": 124.8}, {"member": "H2O, which leaves OH on the centre and gives H–OMe", "ωB97M-V": 91.2, "PBE0-D3(BJ)": 87.7, "r²SCAN-D4": 82.2, "ωB97M(2)": 95.1, "CCSD(T)": 97.2}], "agreement": {"margin": 4.0, "all methods": {"on_each_member's_sign": {"agree": 3, "disagree": 0}, "on_each_pair's_order": {"agree": 3, "disagree": 0}}, "PBE0-D3(BJ) against ωB97M-V": {"on_each_member's_sign": {"agree": 3, "disagree": 0}, "on_each_pair's_order": {"agree": 3, "disagree": 0}, "mean_difference": -4.13, "mean_absolute_difference_as_percent_of_the_mean_size": 6.0, "mean_absolute_difference_in_changes_between_members_as_percent_of_their_mean_size": 15.9}, "r²SCAN-D4 against ωB97M-V": {"on_each_member's_sign": {"agree": 3, "disagree": 0}, "on_each_pair's_order": {"agree": 3, "disagree": 0}, "mean_difference": -8.97, "mean_absolute_difference_as_percent_of_the_mean_size": 10.5, "mean_absolute_difference_in_changes_between_members_as_percent_of_their_mean_size": 3.1}, "ωB97M(2) against ωB97M-V": {"on_each_member's_sign": {"agree": 3, "disagree": 0}, "on_each_pair's_order": {"agree": 3, "disagree": 0}, "mean_difference": 4.2, "mean_absolute_difference_as_percent_of_the_mean_size": 4.9, "mean_absolute_difference_in_changes_between_members_as_percent_of_their_mean_size": 2.0}, "CCSD(T) against ωB97M-V": {"on_each_member's_sign": {"agree": 3, "disagree": 0}, "on_each_pair's_order": {"agree": 3, "disagree": 0}, "mean_difference": 7.3, "mean_absolute_difference_as_percent_of_the_mean_size": 8.6, "mean_absolute_difference_in_changes_between_members_as_percent_of_their_mean_size": 5.3}}}]}